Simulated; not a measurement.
{"formula": "NaBH4", "space_group": "P4_2/nmc", "property": "point defect", "of": {"defect": "interstitial H"}, "method": {"name": "HSE06 supercell at one k-point, with the atoms held where r²SCAN left them after a search in PBEsol, and corrected for its size", "program": "VASP 6.6.1, with our DFT code for the band gap and the permittivities, and pydefect 0.10.1 for the correction", "known_error": "Hydrogen's levels were 0.09 eV from measured ones on average in eight semiconductors, though in wide gaps it came out deep where a shallow state is also seen."}, "notes": ["Charges from +1 to −1 were calculated, in a supercell of 96 atoms whose images lie 10.4 Å apart. There, at one mean-value k-point, away from Γ, VASP relaxed eleven defect structures with PBEsol, and then, with r²SCAN, the best at each charge that the defect held. A relaxation stops, often at its first step in the second functional, once it is predicted to gain under 4 meV more in the first or 8 meV in the second, and that gain is counted. One that runs out of steps may have up to 50 meV left. The size correction (after Kumagai and Oba) uses a static permittivity of 4.9 to 7.6 by axis.", "Only its likeliest places were calculated, so a lower one may have been missed. Only the nearest neighbours are listed, so longer bonds may be left out.", "The remaining notes are on the crystal's structure and ground state.", "The gap in r²SCAN is typically 20 to 30% too narrow, by our tests."], "caution": "Some of these results are doubtful; see the notes after them.", "values": {"host_band_gap_eV": 7.62, "stable_charges": [1, -1], "transition_levels": [{"charges": "+1/-1", "above_valence_band_eV": 4.25, "below_conduction_band_eV": 3.37}]}, "structure": {"origin_choice": 2, "cell": {"a": 4.294, "c": 5.802}, "sites": [["Na", "2a", 0.75, 0.25, 0.75], ["B", "2b", 0.75, 0.25, 0.25], ["H", "8g", 0.25, 0.5175, 0.6295]], "relaxed_in": "r²SCAN", "starting_structure": "a calculated one from the Materials Project"}, "ground_state": {"method": "r²SCAN", "program": "our DFT code", "energy_above_hull_meV_per_atom": 0, "magnetic_order": "none"}, "notes_on_the_results": {"notes": ["VASP then ran HSE06 on three of the defect's structures and on the perfect cell, with the atoms held. Those are the states that were stable in r²SCAN or might become so, and the hybrid hasn't tested any other charge. The valence-band top is the perfect cell's highest level, moved by r²SCAN's step from its k-point to the true top, and the gap of 7.6 eV is HSE06's by our DFT code.", "As the Fermi level rises through the gap, the defect's charge goes from +1 to −1. (+1/−1) lies 4.25 eV above the valence-band top and 3.37 eV below the conduction-band bottom. It takes more than one electron at once (negative U), and there the charge 0 lies 0.32 eV higher.", "Counting from the valence-band top, the study from r²SCAN's energies, in the same gap, has (+1/−1) at 4.19 eV.", "At a charge of −1, it has 1 B at 1.22 Å, and one H atom has moved 1.1 Å away from it. At a charge of +1, it has 1 H at 0.88 Å.", "HSE06 often makes so wide a gap too narrow, by a few tenths of an eV or, in the widest, by over 2 eV, so levels may lie further from one edge or both than is given, and one just inside the true gap may be missed."]}, "run_times": {"this_property": ["Our DFT code, r²SCAN single point, 2 runs (12 atoms): 5 s (96 k-points) and 5 s (360 k-points) on 4 vCPUs (Intel Xeon).", "Our DFT code, HSE06 single point with band energies (12 atoms, 54 k-points, bands at 4 k-points): 10 s on 16 vCPUs (AMD EPYC).", "Our DFT code, r²SCAN single point with band energies (12 atoms, 245 k-points, bands at 4 k-points): 4 s on 4 vCPUs (AMD EPYC).", "Our DFT code, r²SCAN DFPT Γ-point phonons, permittivity and Born charges with their ground state (12 atoms, 96 k-points, further k-points of its own for the field's response): 17 s on 4 vCPUs (Intel Xeon Platinum 8488C).", "pydefect, finite-size charge corrections, 13 runs: 2 to 3 s each on 4 vCPUs, summing to 32 s.", "Its runs, timed or not, include those on the perfect crystal, and the semilocal search for the defect's structures."]}}